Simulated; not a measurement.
{"formula": "Ba2NdCu2NbO8", "space_group": "P4/mmm", "property": "magnetic ground state among collinear orders", "method": {"name": "r²SCAN", "program": "our DFT code", "known_error": "On insulators without a U in our tests, it told rightly whether a magnet has a net moment or is an antiferromagnet in 124 of 135, missed measured ordered moments by 0.4 μB on average, and gave an order to 9 of 22 that really have none. Its competing phases and elements may have used one too. Put on one zero, their energies agreed within 0.13 meV per atom in nine of ten, but about one magnetic run in fifty ended in another state."}, "notes": ["The moments are spins alone, and a site's is that within a sphere whose radius is about 0.4 of its atom's shortest bond.", "Nd is calculated as trivalent, with its 4f electrons held in the core, so their moment and levels are left out. Its PAW file is pslibrary's, regenerated with an added f projector that was set by agreement with VASP."], "caution": "Some of these results are doubtful; see the notes after them.", "values": {"magnetic_order_without_4f_moments": "antiferromagnetic", "kind_of_order_is_decided_in_this_method": true, "net_moment_without_4f_moments_μB_per_formula_unit": 0.0, "site_moments_without_4f_moments_μB": {"Cu": [0.51, -0.51]}, "list_of_orders": [{"order": "the ground state's order (spins opposed in all of the Cu–Cu pairs at 3.37 Å, all at 3.96 Å and all at 8.63 Å)", "energy_meV_per_magnetic_atom": -73}, {"order": "spins opposed in all of the Cu–Cu pairs at 3.37 Å, all at 3.96 Å and none at 8.63 Å", "energy_meV_per_magnetic_atom": -73}, {"order": "spins opposed in none of the Cu–Cu pairs at 3.37 Å, all at 3.96 Å and all at 8.63 Å", "energy_meV_per_magnetic_atom": -66}, {"order": "parallel spins (0.2 μB on Cu)", "energy_meV_per_magnetic_atom": 0}]}, "structure": {"cell": {"a": 3.962, "c": 11.982}, "sites": [["Ba", "2g", 0, 0, 0.3049], ["Nd", "1a", 0, 0, 0], ["Cu", "2h", 0.5, 0.5, 0.1406], ["Nb", "1d", 0.5, 0.5, 0.5], ["O", "2e", 0, 0.5, 0.5], ["O", "2h", 0.5, 0.5, 0.3363], ["O", "4i", 0, 0.5, 0.1268]], "relaxed_in": "r²SCAN", "starting_structure": "a calculated one from the Materials Project"}, "ground_state": {"method": "r²SCAN", "program": "our DFT code", "energy_above_hull_meV_per_atom": 0}, "notes_on_the_results": {"notes": ["By their coarse meshes of k-points, the list's energies can be several meV off.", "Spins are opposed in all of the Cu–Cu pairs at 3.37 Å and in all at 3.96 Å. The spins form (112) layers 1.1 to 1.4 Å apart, two up and two down. The pairs that O bridges at over 140° are Cu–O–Cu at 3.96 Å (170°), all opposed.", "This is the lowest state found from ten collinear starts. The list's distances and energies, per Cu, are from rougher runs with fewer k-points, on the structure relaxed from parallel spins. With the two compared states relaxed and with the full k-points, this state lies 76 meV per Cu below parallel spins. In the list, the state at 0 is a metal.", "Without a U, the gap in r²SCAN of a compound with moments on an open d shell can be several times too narrow."]}}